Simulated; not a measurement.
{"material": "amorphous Ge₄₁Se₅₉", "family": "selector and phase-change alloys", "design": {"base": "Se", "second": "Ge", "second_percent": 41, "third": null, "third_percent": 0, "fourth": null, "fourth_percent": 0}, "nominal_atomic_percent": {"Ge": 41.0, "Se": 59.0}, "method": "One cell of this glass, which learned potentials quenched from the melt and DFT then relaxed. One cell's values scatter about the glass's. The melts were cooled under a load, which was chosen to bring six trial glasses near their measured densities. So fast a quench leaves more disorder than a real glass has, and the composition may really crystallise or unmix. VASP then calculated the cells in r²SCAN+rVV10 at one k-point, without spin. A cell counts as relaxed if no force is over 0.15 eV/Å. A learned potential proposes how the ions follow a strain or a field, and directions in which it slides are pinned. That can leave one cell's modulus a fifth too high. The moduli are Voigt's averages, an upper bound. Neighbours are counted within 0.4 Å of the sum of their covalent radii but not across four-membered rings, and their means are over the atoms. The mean bond length averages each kind of bond's median. The formation energy is from the elements' crystals and molecules, whose runs had their own cutoff and k-meshes, with no correction. The electrons' responses are plain r²SCAN's. The spectrum is of independent electrons on a finer mesh, with the empty bands raised by HSE06's shift. Tauc's line is fitted where α is 100,000 to 400,000 per cm. The index is at 1550 nm, from that spectrum alone. The index leaves out the defects' absorption, below the Tauc gap or under 0.25 eV in r²SCAN. A nearly gapless cell's index can be a fifth from the others'.", "check_against_measurements": {"summary": "Against measurements on chalcogenide films and glasses, this method's mean error, and its root-mean-square error in a change, were: density 3% low and 4% (32 cases, and 1 with no value); Young's modulus 14% low and 20% (32 cases); index 7% high and 11% (18 cases); dielectric constant κ 4% high and 24% (8 cases, and 2 with no value); Tauc gap 22% low and 29% (27 cases). Over amorphous materials of all sorts, they were 1% high and 2% for 50 bond lengths, and 1% high and 13% for 53 coordination numbers. Between like materials the Tauc gap did no better than predicting no change. There were too few cases to judge dielectric constant κ. No formation energy or thermal conductivity was compared.", "properties": {"density": {"bar": "met", "least_change_taken_as_resolved": "10%"}, "Young's modulus": {"bar": "missed, with an error in a change of 20%, against a bar of 13% and 44% for predicting no change", "least_change_taken_as_resolved": "22%"}, "refractive index": {"bar": "missed, with an error in a change of 11%, against a bar of 3.5% and 22% for predicting no change", "least_change_taken_as_resolved": "13%"}, "mean bond length": {"bar": "missed, with an error in a change of 2.7% among films, against a bar of 2% and 22% for predicting no change", "least_change_taken_as_resolved": "4%"}, "mean coordination number": {"bar": "missed, with an error in a change of 13% (15% among films), against a bar of 10% and 69% for predicting no change", "least_change_taken_as_resolved": "17%"}}, "failed": {"Tauc gap, between like materials": "an error in a change of 29%, against a bar of 9% and 24% for predicting no change"}}, "atoms_in_the_cell": {"Ge": 41, "Se": 59}, "density_g_per_cm3": 4.533, "youngs_modulus_gpa": 22.603, "mean_coordination": 2.8, "mean_bond_length_angstrom": 2.425, "formation_energy_ev_per_atom": -0.174, "static_dielectric_constant": 13.75, "refractive_index": 2.895, "tauc_gap_ev": 1.288, "bulk_modulus_gpa": 19.542, "shear_modulus_gpa": 8.645, "electronic_dielectric_constant": 7.971, "hse06_gap_between_levels_at_gamma_ev": 1.441, "failures": [], "structure_from_the_learned_potential": {"cubic_cell_side_angstrom": 14.021, "positions_angstrom": {"Ge": [[3.91, 5.024, 3.826], [4.274, 13.34, 2.252], [12.801, 3.241, 12.963], [5.84, 8.051, 4.956], [2.273, 4.497, 8.515], [2.391, 6.313, 5.449], [10.571, 8.68, 11.658], [2.754, 12.628, 4.566], [12.979, 11.061, 12.274], [11.387, 3.867, 9.747], [12.898, 7.676, 4.61], [6.795, 12.48, 7.754], [13.638, 9.025, 13.518], [9.865, 11.852, 4.691], [12.619, 13.169, 2.607], [10.034, 0.899, 0.666], [7.612, 8.512, 13.788], [8.499, 3.004, 8.126], [13.921, 11.354, 9.981], [3.516, 0.473, 12.753], [13.58, 9.222, 1.984], [8.881, 2.813, 1.88], [10.207, 10.766, 8.75], [2.8, 12.442, 7.875], [2.815, 9.418, 11.456], [7.413, 10.304, 6.459], [13.67, 13.457, 6.275], [5.267, 2.637, 9.419], [1.674, 3.705, 12.129], [4.019, 8.601, 7.958], [1.554, 11.793, 0.27], [13.08, 6.156, 7.406], [5.287, 11.484, 13.835], [7.96, 4.542, 11.626], [2.06, 3.262, 1.733], [9.537, 1.457, 5.088], [12.314, 3.084, 2.807], [8.147, 1.927, 11.297], [2.418, 1.993, 5.591], [4.167, 5.924, 11.893], [7.03, 6.146, 1.663]], "Se": [[6.56, 8.086, 7.289], [9.416, 1.255, 9.38], [3.271, 5.48, 1.62], [3.857, 11.564, 11.899], [9.254, 0.193, 12.6], [6.419, 5.829, 4.024], [11.072, 8.633, 9.352], [1.051, 0.379, 4.221], [5.544, 7.477, 0.374], [1.899, 8.257, 13.332], [0.091, 2.151, 11.306], [5.775, 4.859, 10.241], [1.269, 9.364, 9.587], [4.632, 11.101, 8.542], [1.909, 5.615, 10.637], [3.545, 8.497, 4.949], [9.372, 13.584, 6.438], [3.99, 2.586, 3.687], [9.066, 4.994, 9.33], [7.053, 3.91, 0.779], [0.647, 11.233, 2.575], [9.826, 3.47, 6.279], [11.514, 9.025, 3.213], [2.944, 2.296, 9.125], [6.313, 2.722, 7.288], [0.37, 4.78, 13.851], [7.584, 10.874, 13.821], [4.665, 8.145, 10.665], [4.144, 10.879, 1.738], [0.397, 4.164, 7.124], [12.063, 7.332, 12.952], [5.978, 0.833, 10.728], [3.933, 14.015, 6.421], [1.299, 11.405, 6.358], [11.795, 1.309, 4.306], [10.465, 4.523, 2.453], [0.267, 3.983, 3.558], [7.083, 9.84, 4.087], [10.146, 12.89, 1.818], [11.566, 5.957, 5.549], [1.461, 13.205, 9.725], [10.812, 4.146, 12.216], [7.712, 1.707, 3.624], [10.624, 10.936, 12.344], [12.36, 11.903, 4.82], [8.339, 7.873, 11.625], [8.171, 11.57, 9.638], [13.477, 13.001, 13.379], [3.924, 5.696, 7.367], [9.829, 9.947, 6.484], [3.716, 3.04, 13.033], [12.602, 6.098, 9.686], [12.119, 12.262, 8.64], [0.542, 7.269, 2.966], [5.673, 13.861, 0.048], [13.95, 8.282, 6.711], [12.492, 1.679, 0.77], [8.978, 7.457, 1.432], [2.239, 0.055, 0.961]]}}, "structure_relaxed_by_dft": {"cubic_cell_side_angstrom": 14.091, "positions_angstrom": {"Ge": [[3.993, 5.103, 4.032], [4.267, 13.456, 2.256], [12.912, 3.251, 13.08], [5.847, 7.943, 5.15], [2.217, 4.52, 8.651], [2.36, 6.315, 5.517], [10.631, 8.714, 11.659], [2.774, 12.704, 4.591], [13.036, 11.136, 12.301], [11.446, 3.875, 9.768], [12.966, 7.699, 4.596], [6.908, 12.61, 7.729], [13.691, 9.075, 13.521], [9.903, 11.972, 4.687], [12.751, 13.225, 2.69], [10.259, 0.773, 0.624], [7.605, 8.559, 13.744], [8.525, 3.078, 8.183], [13.987, 11.411, 10.026], [3.493, 0.524, 12.796], [13.596, 9.245, 1.93], [8.991, 2.672, 1.608], [10.293, 10.83, 8.773], [2.784, 12.489, 7.937], [2.843, 9.477, 11.519], [7.431, 10.379, 6.525], [13.742, 13.524, 6.32], [5.311, 2.78, 9.681], [1.733, 3.772, 12.252], [3.996, 8.683, 8.04], [1.605, 11.838, 0.224], [13.109, 6.162, 7.428], [5.287, 11.551, 13.899], [8.149, 4.443, 11.922], [2.146, 3.315, 1.849], [9.529, 1.53, 5.021], [12.359, 3.092, 2.769], [8.28, 1.918, 11.381], [2.353, 2.031, 5.739], [4.219, 6.114, 12.122], [6.712, 5.994, 1.536]], "Se": [[6.543, 8.251, 7.502], [9.429, 1.252, 9.353], [3.442, 5.484, 1.747], [3.856, 11.623, 11.95], [9.462, 0.159, 12.586], [6.378, 5.744, 4.479], [11.201, 8.701, 9.355], [1.073, 0.404, 4.267], [5.456, 7.654, 14.057], [1.909, 8.34, 13.417], [0.18, 2.178, 11.437], [5.932, 4.944, 10.567], [1.293, 9.423, 9.66], [4.68, 11.207, 8.518], [1.89, 5.648, 10.731], [3.56, 8.463, 5.016], [9.442, 13.732, 6.433], [3.952, 2.654, 3.873], [9.176, 5.022, 9.364], [7.208, 3.365, 0.274], [0.564, 11.295, 2.51], [9.661, 3.569, 6.203], [11.546, 8.988, 3.163], [2.998, 2.345, 9.291], [6.272, 2.88, 7.512], [0.395, 4.806, 13.986], [7.569, 10.954, 13.788], [4.671, 8.197, 10.661], [4.149, 10.985, 1.771], [0.353, 4.14, 7.221], [12.138, 7.366, 12.941], [6.047, 0.915, 10.92], [3.893, 0.009, 6.513], [1.291, 11.463, 6.388], [11.815, 1.366, 4.327], [10.486, 4.459, 2.237], [0.222, 4.009, 3.577], [7.058, 9.736, 4.212], [10.383, 12.801, 1.754], [11.659, 5.939, 5.511], [1.463, 13.269, 9.79], [10.938, 4.176, 12.284], [7.797, 1.677, 3.415], [10.679, 10.97, 12.366], [12.412, 11.938, 4.858], [8.395, 7.963, 11.563], [8.277, 11.723, 9.632], [13.646, 13.108, 13.307], [3.838, 5.752, 7.498], [9.875, 10.055, 6.499], [3.748, 3.055, 13.199], [12.611, 6.148, 9.71], [12.216, 12.343, 8.666], [0.595, 7.381, 2.967], [5.651, 13.937, 0.038], [13.937, 8.313, 6.745], [12.685, 1.617, 0.784], [8.773, 7.484, 1.361], [2.211, 0.067, 0.946]]}}, "run_times": ["melt and quench on a learned NEP in LAMMPS, and an anneal on PET-MAD-S 1.6, 6 runs (100 atoms): 1,104 to 1,152 s each on 4 vCPUs (AMD EPYC).", "r²SCAN+rVV10 relaxation in VASP, 6 runs (100 atoms): 402 to 2,076 s each on 16 vCPUs (AMD EPYC, Intel Xeon).", "r²SCAN response to a field in VASP, 4 runs (100 atoms): 1,313 to 1,705 s each on 16 vCPUs (AMD EPYC).", "r²SCAN+rVV10 force constants in VASP, 4 runs (100 atoms): 468 to 787 s each on 16 vCPUs (AMD EPYC).", "r²SCAN+rVV10 elastic constants in VASP, 6 runs (100 atoms): 638 to 1,880 s each on 16 vCPUs (AMD EPYC, Intel Xeon).", "HSE06 levels in VASP, 4 runs (100 atoms): 142 to 211 s each on 16 vCPUs (AMD EPYC).", "r²SCAN optical spectrum in VASP, 4 runs (100 atoms): 346 to 645 s each on 16 vCPUs (AMD EPYC, Intel Xeon)."]}